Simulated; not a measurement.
{"material": "amorphous Sn₀.₇La₀.₃O₁.₈₅ on 4H-SiC", "family": "amorphous insulators on GaN and silicon carbide", "design": {"channel": "4H-SiC", "host": "Sn", "guest": "La", "share": 0.3, "nitrogen": 0}, "what": "one periodic stack of amorphous Sn₀.₇La₀.₃O₁.₈₅ and 4H-SiC(0001), with two interfaces", "formula": "La10Sn24C120H24O75Si120", "method": "Quenched from the melt with the learned potential PET-MAD, and partly relaxed in r²SCAN with the channel's inner planes held. The barriers use this stack's line-up, HSE06 edges for the channel, and dielectric-dependent PBE0 edges for the vibrating glass. The channel is two mirrored halves, whose backs are capped with hydrogen and face each other across a gap.", "check_against_measurements": {"summary": "Barriers for holes were compared with 18 photoemission values from three groups, mostly of simple oxides on GaN. A change of insulator within one group's values was 0.63 eV off, against 1.03 eV for predicting no change, but among the metal oxides alone it was hardly better than predicting no change. Barriers for electrons failed the same check (1.6 eV off, no better than no change), and oxynitrides, the interface's own dipole and the other properties are unchecked.", "properties": {"barrier for holes": {"bar": "missed, with an error in a change of 0.63 eV, where 0.5 was allowed and predicting no change gives 1.03", "least_change_taken_as_resolved": "0.65 eV"}}, "failed": {"barrier for electrons": "an error in a change of 1.63 eV, against a bar of 0.50 and 1.60 for predicting no change"}}, "known_limit": "Against 12 measured cases on GaN and SiC, ten of this method's conduction edges were within about 0.8 eV, as often high as low. MgO's was about 3 eV too low, and that of an oxide of Al and Ti 1.5 eV too high. So a change in the barrier for electrons between insulators was no better than predicting none.", "caveats": ["By our own rule, a cell is partly crystallised if its cations' strongest Bragg peak is over half a perfect crystal's. Glassy ones have 0.15 to 0.4 of it, and some lie between.", "The hybrid's gaps of these glasses can miss those of real films by about 2 eV either way. Silica's is 9.9 eV against a measured 8.9 (Afanas'ev and Stesmans, 2000), and MgO's barriers on GaN are 2.3 eV for holes and 0.1 for electrons, against a measured 1.2 and 2.8 (Supardan and colleagues, 2019)."], "quench_ps": 13.8, "partly_crystallised": false, "strongest_bragg_peak_of_the_cations": 0.351, "barriers_ev": {"electrons": -1.41, "holes": 2.118}, "r2scan_gap_at_one_k_point_ev": 1.527, "largest_force_left_ev_angstrom": 0.262, "structure_from_learned_potential": {"lattice_angstrom": [[9.228, 5.328, 0.0], [-9.228, 5.328, 0.0], [0.0, 0.0, 45.415]], "sites_fractional": [["Si", 0.9988, 0.5013, 0.6044], ["Si", 0.1637, 0.8296, 0.6045], ["Si", 0.9985, 0.998, 0.6036], ["Si", 0.1661, 0.3332, 0.6043], ["Si", 0.327, 0.6619, 0.6029], ["Si", 0.3321, 0.1626, 0.604], ["Si", 0.4972, 0.4982, 0.6032], ["Si", 0.666, 0.8322, 0.6026], ["Si", 0.5, 0.9981, 0.6044], ["Si", 0.6623, 0.33, 0.6031], ["Si", 0.8291, 0.6647, 0.6028], ["Si", 0.8331, 0.1677, 0.6039], ["C", 0.163, 0.6662, 0.5892], ["C", 0.3316, 0.9964, 0.5903], ["C", 0.166, 0.1645, 0.5905], ["C", 0.3314, 0.4975, 0.5892], ["C", 0.4982, 0.8317, 0.5899], ["C", 0.4962, 0.3301, 0.5895], ["C", 0.6644, 0.665, 0.5889], ["C", 0.8337, 0.0004, 0.5897], ["C", 0.665, 0.165, 0.5897], ["C", 0.8297, 0.4979, 0.59], ["C", 0.998, 0.8313, 0.5898], ["C", 0.9997, 0.3343, 0.5902], ["Si", 0.1658, 0.6667, 0.5481], ["Si", 0.3329, 0.999, 0.5485], ["Si", 0.1667, 0.1663, 0.5485], ["Si", 0.3328, 0.4994, 0.5481], ["Si", 0.4996, 0.8332, 0.5483], ["Si", 0.4989, 0.3325, 0.5481], ["Si", 0.6662, 0.6663, 0.5478], ["Si", 0.8336, 0.0003, 0.5482], ["Si", 0.6663, 0.1663, 0.5482], ["Si", 0.8328, 0.4996, 0.5483], ["Si", 0.9997, 0.8329, 0.5482], ["Si", 0.0001, 0.3339, 0.5486], ["C", 0.1667, 0.5, 0.5342], ["C", 0.3333, 0.8333, 0.5342], ["C", 0.1667, 1.0, 0.5342], ["C", 0.3333, 0.3333, 0.5342], ["C", 0.5, 0.6667, 0.5342], ["C", 0.5, 0.1667, 0.5342], ["C", 0.6667, 0.5, 0.5342], ["C", 0.8333, 0.8333, 0.5342], ["C", 0.6667, 1.0, 0.5342], ["C", 0.8333, 0.3333, 0.5342], ["C", 0.0, 0.6667, 0.5342], ["C", 0.0, 0.1667, 0.5342], ["Si", 0.1667, 0.5, 0.4925], ["Si", 0.3333, 0.8333, 0.4925], ["Si", 0.1667, 1.0, 0.4925], ["Si", 0.3333, 0.3333, 0.4925], ["Si", 0.5, 0.6667, 0.4925], ["Si", 0.5, 0.1667, 0.4925], ["Si", 0.6667, 0.5, 0.4925], ["Si", 0.8333, 0.8333, 0.4925], ["Si", 0.6667, 1.0, 0.4925], ["Si", 0.8333, 0.3333, 0.4925], ["Si", 0.0, 0.6667, 0.4925], ["Si", 0.0, 0.1667, 0.4925], ["C", 0.1667, 0.6667, 0.4787], ["C", 0.3333, 0.0, 0.4787], ["C", 0.1667, 0.1667, 0.4787], ["C", 0.3333, 0.5, 0.4787], ["C", 0.5, 0.8333, 0.4787], ["C", 0.5, 0.3333, 0.4787], ["C", 0.6667, 0.6667, 0.4787], ["C", 0.8333, 0.0, 0.4787], ["C", 0.6667, 0.1667, 0.4787], ["C", 0.8333, 0.5, 0.4787], ["C", 0.0, 0.8333, 0.4787], ["C", 0.0, 0.3333, 0.4787], ["Si", 0.1667, 0.6667, 0.4371], ["Si", 0.3333, 0.0, 0.4371], ["Si", 0.1667, 0.1667, 0.4371], ["Si", 0.3333, 0.5, 0.4371], ["Si", 0.5, 0.8333, 0.4371], ["Si", 0.5, 0.3333, 0.4371], ["Si", 0.6667, 0.6667, 0.4371], ["Si", 0.8333, 0.0, 0.4371], ["Si", 0.6667, 0.1667, 0.4371], ["Si", 0.8333, 0.5, 0.4371], ["Si", 0.0, 0.8333, 0.4371], ["Si", 0.0, 0.3333, 0.4371], ["C", 1.0, 0.5, 0.4234], ["C", 0.1667, 0.8333, 0.4234], ["C", 0.0, 0.0, 0.4234], ["C", 0.1667, 0.3333, 0.4234], ["C", 0.3333, 0.6667, 0.4234], ["C", 0.3333, 0.1667, 0.4234], ["C", 0.5, 0.5, 0.4234], ["C", 0.6667, 0.8333, 0.4234], ["C", 0.5, 1.0, 0.4234], ["C", 0.6667, 0.3333, 0.4234], ["C", 0.8333, 0.6667, 0.4234], ["C", 0.8333, 0.1667, 0.4234], ["Si", 1.0, 0.5, 0.3817], ["Si", 0.1667, 0.8333, 0.3817], ["Si", 0.0, 0.0, 0.3817], ["Si", 0.1667, 0.3333, 0.3817], ["Si", 0.3333, 0.6667, 0.3817], ["Si", 0.3333, 0.1667, 0.3817], ["Si", 0.5, 0.5, 0.3817], ["Si", 0.6667, 0.8333, 0.3817], ["Si", 0.5, 1.0, 0.3817], ["Si", 0.6667, 0.3333, 0.3817], ["Si", 0.8333, 0.6667, 0.3817], ["Si", 0.8333, 0.1667, 0.3817], ["C", 0.1667, 0.6667, 0.3678], ["C", 0.3333, 0.0, 0.3678], ["C", 0.1667, 0.1667, 0.3678], ["C", 0.3333, 0.5, 0.3678], ["C", 0.5, 0.8333, 0.3678], ["C", 0.5, 0.3333, 0.3678], ["C", 0.6667, 0.6667, 0.3678], ["C", 0.8333, 0.0, 0.3678], ["C", 0.6667, 0.1667, 0.3678], ["C", 0.8333, 0.5, 0.3678], ["C", 0.0, 0.8333, 0.3678], ["C", 0.0, 0.3333, 0.3678], ["H", 0.1667, 0.6667, 0.3442], ["H", 0.3333, 0.0, 0.3442], ["H", 0.1667, 0.1667, 0.3442], ["H", 0.3333, 0.5, 0.3442], ["H", 0.5, 0.8333, 0.3442], ["H", 0.5, 0.3333, 0.3442], ["H", 0.6667, 0.6667, 0.3442], ["H", 0.8333, 0.0, 0.3442], ["H", 0.6667, 0.1667, 0.3442], ["H", 0.8333, 0.5, 0.3442], ["H", 0.0, 0.8333, 0.3442], ["H", 0.0, 0.3333, 0.3442], ["Si", 0.9995, 0.4982, 0.9981], ["Si", 0.1671, 0.8346, 0.9985], ["Si", 0.999, 0.0019, 0.9988], ["Si", 0.1681, 0.3365, 0.9984], ["Si", 0.3336, 0.6661, 0.0002], ["Si", 0.3385, 0.1735, 0.9985], ["Si", 0.5009, 0.504, 0.0002], ["Si", 0.6617, 0.8382, 0.0008], ["Si", 0.5018, 0.0066, 0.0004], ["Si", 0.6684, 0.3388, 0.9993], ["Si", 0.8362, 0.6716, 0.9989], ["Si", 0.8336, 0.1702, 0.9999], ["C", 0.1654, 0.6665, 0.0131], ["C", 0.3317, 0.0034, 0.0134], ["C", 0.1681, 0.1696, 0.0126], ["C", 0.3333, 0.5002, 0.0142], ["C", 0.4956, 0.8354, 0.015], ["C", 0.502, 0.3375, 0.0142], ["C", 0.6681, 0.6708, 0.0136], ["C", 0.8335, 0.003, 0.014], ["C", 0.6691, 0.1726, 0.0143], ["C", 0.8363, 0.5042, 0.0133], ["C", 0.0017, 0.8367, 0.0136], ["C", 0.0021, 0.3354, 0.0135], ["Si", 0.1661, 0.6666, 0.0547], ["Si", 0.3325, 0.0005, 0.0548], ["Si", 0.1669, 0.1671, 0.0545], ["Si", 0.333, 0.4996, 0.0553], ["Si", 0.4989, 0.8336, 0.0556], ["Si", 0.5002, 0.3337, 0.0552], ["Si", 0.6672, 0.6672, 0.055], ["Si", 0.8336, 0.0006, 0.0551], ["Si", 0.6672, 0.1679, 0.0552], ["Si", 0.8342, 0.5008, 0.0547], ["Si", 0.0004, 0.8339, 0.0548], ["Si", 0.0006, 0.334, 0.0549], ["C", 0.1667, 0.5, 0.0692], ["C", 0.3333, 0.8333, 0.0692], ["C", 0.1667, 1.0, 0.0692], ["C", 0.3333, 0.3333, 0.0692], ["C", 0.5, 0.6667, 0.0692], ["C", 0.5, 0.1667, 0.0692], ["C", 0.6667, 0.5, 0.0692], ["C", 0.8333, 0.8333, 0.0692], ["C", 0.6667, 1.0, 0.0692], ["C", 0.8333, 0.3333, 0.0692], ["C", 0.0, 0.6667, 0.0692], ["C", 0.0, 0.1667, 0.0692], ["Si", 0.1667, 0.5, 0.1109], ["Si", 0.3333, 0.8333, 0.1109], ["Si", 0.1667, 1.0, 0.1109], ["Si", 0.3333, 0.3333, 0.1109], ["Si", 0.5, 0.6667, 0.1109], ["Si", 0.5, 0.1667, 0.1109], ["Si", 0.6667, 0.5, 0.1109], ["Si", 0.8333, 0.8333, 0.1109], ["Si", 0.6667, 1.0, 0.1109], ["Si", 0.8333, 0.3333, 0.1109], ["Si", 0.0, 0.6667, 0.1109], ["Si", 0.0, 0.1667, 0.1109], ["C", 0.1667, 0.6667, 0.1248], ["C", 0.3333, 0.0, 0.1248], ["C", 0.1667, 0.1667, 0.1248], ["C", 0.3333, 0.5, 0.1248], ["C", 0.5, 0.8333, 0.1248], ["C", 0.5, 0.3333, 0.1248], ["C", 0.6667, 0.6667, 0.1248], ["C", 0.8333, 0.0, 0.1248], ["C", 0.6667, 0.1667, 0.1248], ["C", 0.8333, 0.5, 0.1248], ["C", 0.0, 0.8333, 0.1248], ["C", 0.0, 0.3333, 0.1248], ["Si", 0.1667, 0.6667, 0.1663], ["Si", 0.3333, 0.0, 0.1663], ["Si", 0.1667, 0.1667, 0.1663], ["Si", 0.3333, 0.5, 0.1663], ["Si", 0.5, 0.8333, 0.1663], ["Si", 0.5, 0.3333, 0.1663], ["Si", 0.6667, 0.6667, 0.1663], ["Si", 0.8333, 0.0, 0.1663], ["Si", 0.6667, 0.1667, 0.1663], ["Si", 0.8333, 0.5, 0.1663], ["Si", 0.0, 0.8333, 0.1663], ["Si", 0.0, 0.3333, 0.1663], ["C", 1.0, 0.5, 0.1801], ["C", 0.1667, 0.8333, 0.1801], ["C", 0.0, 0.0, 0.1801], ["C", 0.1667, 0.3333, 0.1801], ["C", 0.3333, 0.6667, 0.1801], ["C", 0.3333, 0.1667, 0.1801], ["C", 0.5, 0.5, 0.1801], ["C", 0.6667, 0.8333, 0.1801], ["C", 0.5, 1.0, 0.1801], ["C", 0.6667, 0.3333, 0.1801], ["C", 0.8333, 0.6667, 0.1801], ["C", 0.8333, 0.1667, 0.1801], ["Si", 1.0, 0.5, 0.2218], ["Si", 0.1667, 0.8333, 0.2218], ["Si", 0.0, 0.0, 0.2218], ["Si", 0.1667, 0.3333, 0.2218], ["Si", 0.3333, 0.6667, 0.2218], ["Si", 0.3333, 0.1667, 0.2218], ["Si", 0.5, 0.5, 0.2218], ["Si", 0.6667, 0.8333, 0.2218], ["Si", 0.5, 1.0, 0.2218], ["Si", 0.6667, 0.3333, 0.2218], ["Si", 0.8333, 0.6667, 0.2218], ["Si", 0.8333, 0.1667, 0.2218], ["C", 0.1667, 0.6667, 0.2357], ["C", 0.3333, 0.0, 0.2357], ["C", 0.1667, 0.1667, 0.2357], ["C", 0.3333, 0.5, 0.2357], ["C", 0.5, 0.8333, 0.2357], ["C", 0.5, 0.3333, 0.2357], ["C", 0.6667, 0.6667, 0.2357], ["C", 0.8333, 0.0, 0.2357], ["C", 0.6667, 0.1667, 0.2357], ["C", 0.8333, 0.5, 0.2357], ["C", 0.0, 0.8333, 0.2357], ["C", 0.0, 0.3333, 0.2357], ["H", 0.1667, 0.6667, 0.2592], ["H", 0.3333, 0.0, 0.2592], ["H", 0.1667, 0.1667, 0.2592], ["H", 0.3333, 0.5, 0.2592], ["H", 0.5, 0.8333, 0.2592], ["H", 0.5, 0.3333, 0.2592], ["H", 0.6667, 0.6667, 0.2592], ["H", 0.8333, 0.0, 0.2592], ["H", 0.6667, 0.1667, 0.2592], ["H", 0.8333, 0.5, 0.2592], ["H", 0.0, 0.8333, 0.2592], ["H", 0.0, 0.3333, 0.2592], ["O", 0.9942, 0.487, 0.9618], ["O", 0.6615, 0.1565, 0.6971], ["O", 0.6452, 0.8451, 0.9662], ["O", 0.8819, 0.9904, 0.8112], ["O", 0.0801, 0.821, 0.8427], ["O", 0.118, 0.3611, 0.9049], ["O", 0.3339, 0.6539, 0.9647], ["Sn", 0.4013, 0.7381, 0.8218], ["La", 0.4163, 0.8614, 0.9299], ["O", 0.4996, 0.4986, 0.6388], ["Sn", 0.6938, 0.9186, 0.7871], ["Sn", 0.0979, 0.3965, 0.7883], ["Sn", 0.9686, 0.8916, 0.8628], ["O", 0.9909, 0.8724, 0.9059], ["O", 0.8677, 0.3699, 0.8968], ["O", 0.6449, 0.2205, 0.8522], ["O", 0.3628, 0.151, 0.8512], ["O", 0.6049, 0.0267, 0.769], ["O", 0.9958, 0.826, 0.6858], ["O", 0.8217, 0.6656, 0.6395], ["O", 0.6823, 0.357, 0.7902], ["Sn", 0.0075, 0.6408, 0.6724], ["O", 0.7426, 0.8276, 0.7538], ["Sn", 0.4367, 0.9694, 0.7381], ["O", 0.8704, 0.5365, 0.851], ["O", 0.2965, 0.9856, 0.9076], ["O", 0.6603, 0.673, 0.6882], ["Sn", 0.5333, 0.3765, 0.9375], ["Sn", 0.6409, 0.4959, 0.6676], ["O", 0.9656, 0.4609, 0.7686], ["Sn", 0.1767, 0.002, 0.6701], ["O", 0.667, 0.5441, 0.7484], ["O", 0.2329, 0.5267, 0.7548], ["O", 0.8321, 0.1732, 0.9645], ["O", 0.0362, 0.9127, 0.7654], ["O", 0.9969, 0.5103, 0.6398], ["O", 0.2322, 0.0692, 0.8005], ["Sn", 0.0023, 0.6675, 0.9345], ["O", 0.672, 0.8332, 0.6384], ["La", 0.0919, 0.543, 0.8702], ["La", 0.7077, 0.36, 0.7359], ["O", 0.7522, 0.8152, 0.8699], ["O", 0.1631, 0.3242, 0.6395], ["O", 0.456, 0.8091, 0.7231], ["O", 0.509, 0.7121, 0.7891], ["O", 0.3662, 0.3674, 0.9124], ["O", 0.2298, 0.6367, 0.9111], ["O", 0.1593, 0.1502, 0.6926], ["Sn", 0.826, 0.8391, 0.6669], ["O", 0.3352, 0.1487, 0.6408], ["O", 0.9979, 0.2069, 0.7645], ["Sn", 0.4557, 0.0838, 0.8787], ["O", 0.4949, 0.5054, 0.9642], ["O", 0.6469, 0.3259, 0.6393], ["O", 0.5201, 0.3217, 0.6922], ["Sn", 0.5717, 0.6209, 0.8776], ["O", 0.5505, 0.9688, 0.8855], ["La", 0.4932, 0.1401, 0.8048], ["Sn", 0.3002, 0.506, 0.9311], ["O", 0.3117, 0.6523, 0.6377], ["O", 0.5074, 0.6745, 0.9143], ["O", 0.9963, 0.0016, 0.9632], ["O", 0.3463, 0.997, 0.6918], ["Sn", 0.7049, 0.4053, 0.877], ["O", 0.6037, 0.9294, 0.8266], ["O", 0.8567, 0.0858, 0.9096], ["Sn", 0.8683, 0.4703, 0.8089], ["O", 0.8445, 0.6823, 0.9631], ["O", 0.1651, 0.8262, 0.9626], ["O", 0.0529, 0.103, 0.8635], ["O", 0.9446, 0.3393, 0.8241], ["O", 0.244, 0.8209, 0.7604], ["Sn", 0.8573, 0.7248, 0.7557], ["O", 0.6841, 0.5463, 0.9076], ["O", 0.3333, 0.8825, 0.8185], ["O", 0.2061, 0.3043, 0.8053], ["La", 0.4886, 0.6099, 0.7415], ["O", 0.7902, 0.9685, 0.692], ["Sn", 0.5136, 0.1583, 0.6685], ["O", 0.8111, 0.4938, 0.6861], ["La", 0.2826, 0.3054, 0.8529], ["O", 0.9353, 0.6752, 0.794], ["O", 0.1545, 0.8289, 0.6412], ["O", 0.951, 0.6404, 0.7312], ["La", 0.1691, 0.099, 0.9248], ["O", 0.0124, 0.3299, 0.6965], ["Sn", 0.9322, 0.2816, 0.9291], ["Sn", 0.145, 0.851, 0.7993], ["O", 0.67, 0.355, 0.9639], ["O", 0.5607, 0.257, 0.9063], ["La", 0.4624, 0.7603, 0.6738], ["O", 0.5055, 0.0014, 0.6407], ["O", 0.8284, 0.1692, 0.6392], ["O", 0.5054, 0.0211, 0.9659], ["O", 0.3537, 0.1954, 0.9627], ["La", 0.7881, 0.0919, 0.8599], ["Sn", 0.1956, 0.3436, 0.682], ["Sn", 0.8388, 0.1631, 0.6818], ["O", 0.3615, 0.5168, 0.6959], ["La", 0.7788, 0.8426, 0.9298], ["O", 0.4699, 0.1583, 0.75], ["Sn", 0.1258, 0.6241, 0.7399], ["Sn", 0.0683, 0.0962, 0.7861], ["O", 0.1879, 0.5816, 0.8172], ["O", 0.9988, 0.9899, 0.6402], ["O", 0.5577, 0.4539, 0.8554], ["O", 0.3977, 0.6046, 0.8547], ["O", 0.1673, 0.3415, 0.962], ["O", 0.1701, 0.6576, 0.6965]]}, "structure_after_r2scan": {"lattice_angstrom": [[9.228, 5.328, 0.0], [-9.228, 5.328, 0.0], [0.0, 0.0, 45.415]], "sites_fractional": [["Si", 0.0006, 0.5027, 0.6044], ["Si", 0.1659, 0.8315, 0.6042], ["Si", 0.0009, 0.0001, 0.6034], ["Si", 0.1674, 0.334, 0.6044], ["Si", 0.3285, 0.6624, 0.6028], ["Si", 0.3344, 0.1646, 0.6037], ["Si", 0.499, 0.4994, 0.6033], ["Si", 0.6678, 0.8335, 0.6027], ["Si", 0.5015, 0.9999, 0.6042], ["Si", 0.6652, 0.3324, 0.6027], ["Si", 0.8313, 0.6667, 0.6025], ["Si", 0.8342, 0.1689, 0.6038], ["C", 0.1648, 0.6674, 0.5893], ["C", 0.3332, 0.9981, 0.5904], ["C", 0.1679, 0.1661, 0.5906], ["C", 0.3328, 0.4982, 0.5894], ["C", 0.4995, 0.8327, 0.5903], ["C", 0.4984, 0.3317, 0.5896], ["C", 0.6659, 0.6663, 0.5891], ["C", 0.8351, 0.0017, 0.5899], ["C", 0.6665, 0.1665, 0.5898], ["C", 0.832, 0.4998, 0.59], ["C", 1.0, 0.8329, 0.59], ["C", 0.0009, 0.3353, 0.5904], ["Si", 0.166, 0.6669, 0.5481], ["Si", 0.3332, 0.9992, 0.5484], ["Si", 0.167, 0.1666, 0.5484], ["Si", 0.3331, 0.4994, 0.5481], ["Si", 0.4999, 0.8334, 0.5483], ["Si", 0.4992, 0.3328, 0.548], ["Si", 0.6663, 0.6664, 0.5478], ["Si", 0.834, 0.0005, 0.5482], ["Si", 0.6665, 0.1666, 0.5481], ["Si", 0.8331, 0.4998, 0.5481], ["Si", 0.0, 0.8331, 0.5481], ["Si", 0.0004, 0.3341, 0.5485], ["C", 0.1667, 0.5, 0.5342], ["C", 0.3333, 0.8333, 0.5342], ["C", 0.1667, 1.0, 0.5342], ["C", 0.3333, 0.3333, 0.5342], ["C", 0.5, 0.6667, 0.5342], ["C", 0.5, 0.1667, 0.5342], ["C", 0.6667, 0.5, 0.5342], ["C", 0.8333, 0.8333, 0.5342], ["C", 0.6667, 1.0, 0.5342], ["C", 0.8333, 0.3333, 0.5342], ["C", 0.0, 0.6667, 0.5342], ["C", 0.0, 0.1667, 0.5342], ["Si", 0.1667, 0.5, 0.4925], ["Si", 0.3333, 0.8333, 0.4925], ["Si", 0.1667, 1.0, 0.4925], ["Si", 0.3333, 0.3333, 0.4925], ["Si", 0.5, 0.6667, 0.4925], ["Si", 0.5, 0.1667, 0.4925], ["Si", 0.6667, 0.5, 0.4925], ["Si", 0.8333, 0.8333, 0.4925], ["Si", 0.6667, 1.0, 0.4925], ["Si", 0.8333, 0.3333, 0.4925], ["Si", 0.0, 0.6667, 0.4925], ["Si", 0.0, 0.1667, 0.4925], ["C", 0.1667, 0.6667, 0.4787], ["C", 0.3333, 0.0, 0.4787], ["C", 0.1667, 0.1667, 0.4787], ["C", 0.3333, 0.5, 0.4787], ["C", 0.5, 0.8333, 0.4787], ["C", 0.5, 0.3333, 0.4787], ["C", 0.6667, 0.6667, 0.4787], ["C", 0.8333, 0.0, 0.4787], ["C", 0.6667, 0.1667, 0.4787], ["C", 0.8333, 0.5, 0.4787], ["C", 0.0, 0.8333, 0.4787], ["C", 0.0, 0.3333, 0.4787], ["Si", 0.1667, 0.6667, 0.4371], ["Si", 0.3333, 0.0, 0.4371], ["Si", 0.1667, 0.1667, 0.4371], ["Si", 0.3333, 0.5, 0.4371], ["Si", 0.5, 0.8333, 0.4371], ["Si", 0.5, 0.3333, 0.4371], ["Si", 0.6667, 0.6667, 0.4371], ["Si", 0.8333, 0.0, 0.4371], ["Si", 0.6667, 0.1667, 0.4371], ["Si", 0.8333, 0.5, 0.4371], ["Si", 0.0, 0.8333, 0.4371], ["Si", 0.0, 0.3333, 0.4371], ["C", 1.0, 0.5, 0.4234], ["C", 0.1667, 0.8333, 0.4234], ["C", 0.0, 0.0, 0.4234], ["C", 0.1667, 0.3333, 0.4234], ["C", 0.3333, 0.6667, 0.4234], ["C", 0.3333, 0.1667, 0.4234], ["C", 0.5, 0.5, 0.4234], ["C", 0.6667, 0.8333, 0.4234], ["C", 0.5, 1.0, 0.4234], ["C", 0.6667, 0.3333, 0.4234], ["C", 0.8333, 0.6667, 0.4234], ["C", 0.8333, 0.1667, 0.4234], ["Si", 1.0, 0.5, 0.3817], ["Si", 0.1667, 0.8333, 0.3817], ["Si", 0.0, 0.0, 0.3817], ["Si", 0.1667, 0.3333, 0.3817], ["Si", 0.3333, 0.6667, 0.3817], ["Si", 0.3333, 0.1667, 0.3817], ["Si", 0.5, 0.5, 0.3817], ["Si", 0.6667, 0.8333, 0.3817], ["Si", 0.5, 1.0, 0.3817], ["Si", 0.6667, 0.3333, 0.3817], ["Si", 0.8333, 0.6667, 0.3817], ["Si", 0.8333, 0.1667, 0.3817], ["C", 0.1667, 0.6667, 0.3678], ["C", 0.3333, 0.0, 0.3678], ["C", 0.1667, 0.1667, 0.3678], ["C", 0.3333, 0.5, 0.3678], ["C", 0.5, 0.8333, 0.3678], ["C", 0.5, 0.3333, 0.3678], ["C", 0.6667, 0.6667, 0.3678], ["C", 0.8333, 0.0, 0.3678], ["C", 0.6667, 0.1667, 0.3678], ["C", 0.8333, 0.5, 0.3678], ["C", 0.0, 0.8333, 0.3678], ["C", 0.0, 0.3333, 0.3678], ["H", 0.1667, 0.6667, 0.3442], ["H", 0.3333, 0.0, 0.3442], ["H", 0.1667, 0.1667, 0.3442], ["H", 0.3333, 0.5, 0.3442], ["H", 0.5, 0.8333, 0.3442], ["H", 0.5, 0.3333, 0.3442], ["H", 0.6667, 0.6667, 0.3442], ["H", 0.8333, 0.0, 0.3442], ["H", 0.6667, 0.1667, 0.3442], ["H", 0.8333, 0.5, 0.3442], ["H", 0.0, 0.8333, 0.3442], ["H", 0.0, 0.3333, 0.3442], ["Si", 0.0005, 0.4973, 0.0006], ["Si", 0.1667, 0.8329, 0.9992], ["Si", 0.999, 0.9978, 0.9992], ["Si", 0.164, 0.3298, 0.0], ["Si", 0.3318, 0.6605, 0.0002], ["Si", 0.3388, 0.1689, 0.0001], ["Si", 0.4993, 0.4981, 0.0012], ["Si", 0.6625, 0.8317, 0.9998], ["Si", 0.5003, 0.0006, 0.9999], ["Si", 0.6689, 0.3343, 0.0007], ["Si", 0.8372, 0.6654, 0.9989], ["Si", 0.8324, 0.1666, 0.9995], ["C", 0.1669, 0.6656, 0.0131], ["C", 0.3323, 0.9994, 0.0135], ["C", 0.1673, 0.1652, 0.0128], ["C", 0.3318, 0.4957, 0.0141], ["C", 0.4966, 0.8304, 0.0138], ["C", 0.5022, 0.3342, 0.0146], ["C", 0.6681, 0.6657, 0.0126], ["C", 0.8324, 0.999, 0.013], ["C", 0.6675, 0.1668, 0.0139], ["C", 0.8362, 0.5002, 0.014], ["C", 0.0006, 0.8328, 0.0134], ["C", 0.9999, 0.3317, 0.0138], ["Si", 0.1667, 0.6669, 0.0551], ["Si", 0.3326, 0.9996, 0.0551], ["Si", 0.1667, 0.1661, 0.055], ["Si", 0.3329, 0.499, 0.0556], ["Si", 0.4991, 0.8328, 0.0552], ["Si", 0.5003, 0.3333, 0.0557], ["Si", 0.6674, 0.6665, 0.055], ["Si", 0.833, 0.9997, 0.055], ["Si", 0.6669, 0.1666, 0.0553], ["Si", 0.8341, 0.5003, 0.0554], ["Si", 0.0001, 0.8333, 0.055], ["Si", 0.9997, 0.3329, 0.0554], ["C", 0.1667, 0.5, 0.0692], ["C", 0.3333, 0.8333, 0.0692], ["C", 0.1667, 1.0, 0.0692], ["C", 0.3333, 0.3333, 0.0692], ["C", 0.5, 0.6667, 0.0692], ["C", 0.5, 0.1667, 0.0692], ["C", 0.6667, 0.5, 0.0692], ["C", 0.8333, 0.8333, 0.0692], ["C", 0.6667, 1.0, 0.0692], ["C", 0.8333, 0.3333, 0.0692], ["C", 0.0, 0.6667, 0.0692], ["C", 0.0, 0.1667, 0.0692], ["Si", 0.1667, 0.5, 0.1109], ["Si", 0.3333, 0.8333, 0.1109], ["Si", 0.1667, 1.0, 0.1109], ["Si", 0.3333, 0.3333, 0.1109], ["Si", 0.5, 0.6667, 0.1109], ["Si", 0.5, 0.1667, 0.1109], ["Si", 0.6667, 0.5, 0.1109], ["Si", 0.8333, 0.8333, 0.1109], ["Si", 0.6667, 1.0, 0.1109], ["Si", 0.8333, 0.3333, 0.1109], ["Si", 0.0, 0.6667, 0.1109], ["Si", 0.0, 0.1667, 0.1109], ["C", 0.1667, 0.6667, 0.1248], ["C", 0.3333, 0.0, 0.1248], ["C", 0.1667, 0.1667, 0.1248], ["C", 0.3333, 0.5, 0.1248], ["C", 0.5, 0.8333, 0.1248], ["C", 0.5, 0.3333, 0.1248], ["C", 0.6667, 0.6667, 0.1248], ["C", 0.8333, 0.0, 0.1248], ["C", 0.6667, 0.1667, 0.1248], ["C", 0.8333, 0.5, 0.1248], ["C", 0.0, 0.8333, 0.1248], ["C", 0.0, 0.3333, 0.1248], ["Si", 0.1667, 0.6667, 0.1663], ["Si", 0.3333, 0.0, 0.1663], ["Si", 0.1667, 0.1667, 0.1663], ["Si", 0.3333, 0.5, 0.1663], ["Si", 0.5, 0.8333, 0.1663], ["Si", 0.5, 0.3333, 0.1663], ["Si", 0.6667, 0.6667, 0.1663], ["Si", 0.8333, 0.0, 0.1663], ["Si", 0.6667, 0.1667, 0.1663], ["Si", 0.8333, 0.5, 0.1663], ["Si", 0.0, 0.8333, 0.1663], ["Si", 0.0, 0.3333, 0.1663], ["C", 1.0, 0.5, 0.1801], ["C", 0.1667, 0.8333, 0.1801], ["C", 0.0, 0.0, 0.1801], ["C", 0.1667, 0.3333, 0.1801], ["C", 0.3333, 0.6667, 0.1801], ["C", 0.3333, 0.1667, 0.1801], ["C", 0.5, 0.5, 0.1801], ["C", 0.6667, 0.8333, 0.1801], ["C", 0.5, 1.0, 0.1801], ["C", 0.6667, 0.3333, 0.1801], ["C", 0.8333, 0.6667, 0.1801], ["C", 0.8333, 0.1667, 0.1801], ["Si", 1.0, 0.5, 0.2218], ["Si", 0.1667, 0.8333, 0.2218], ["Si", 0.0, 0.0, 0.2218], ["Si", 0.1667, 0.3333, 0.2218], ["Si", 0.3333, 0.6667, 0.2218], ["Si", 0.3333, 0.1667, 0.2218], ["Si", 0.5, 0.5, 0.2218], ["Si", 0.6667, 0.8333, 0.2218], ["Si", 0.5, 1.0, 0.2218], ["Si", 0.6667, 0.3333, 0.2218], ["Si", 0.8333, 0.6667, 0.2218], ["Si", 0.8333, 0.1667, 0.2218], ["C", 0.1667, 0.6667, 0.2357], ["C", 0.3333, 0.0, 0.2357], ["C", 0.1667, 0.1667, 0.2357], ["C", 0.3333, 0.5, 0.2357], ["C", 0.5, 0.8333, 0.2357], ["C", 0.5, 0.3333, 0.2357], ["C", 0.6667, 0.6667, 0.2357], ["C", 0.8333, 0.0, 0.2357], ["C", 0.6667, 0.1667, 0.2357], ["C", 0.8333, 0.5, 0.2357], ["C", 0.0, 0.8333, 0.2357], ["C", 0.0, 0.3333, 0.2357], ["H", 0.1667, 0.6667, 0.2592], ["H", 0.3333, 0.0, 0.2592], ["H", 0.1667, 0.1667, 0.2592], ["H", 0.3333, 0.5, 0.2592], ["H", 0.5, 0.8333, 0.2592], ["H", 0.5, 0.3333, 0.2592], ["H", 0.6667, 0.6667, 0.2592], ["H", 0.8333, 0.0, 0.2592], ["H", 0.6667, 0.1667, 0.2592], ["H", 0.8333, 0.5, 0.2592], ["H", 0.0, 0.8333, 0.2592], ["H", 0.0, 0.3333, 0.2592], ["O", 0.0031, 0.4936, 0.9632], ["O", 0.6668, 0.1614, 0.6972], ["O", 0.6487, 0.8291, 0.9641], ["O", 0.9062, 0.0182, 0.8101], ["O", 0.1309, 0.8146, 0.8441], ["O", 0.1523, 0.4235, 0.9085], ["O", 0.3247, 0.6375, 0.964], ["Sn", 0.4398, 0.763, 0.8199], ["La", 0.4145, 0.8378, 0.9304], ["O", 0.5028, 0.4993, 0.6392], ["Sn", 0.7261, 0.9433, 0.7845], ["Sn", 0.1359, 0.4264, 0.7911], ["Sn", 0.9735, 0.8188, 0.866], ["O", 0.9779, 0.8001, 0.9104], ["O", 0.9042, 0.4555, 0.9088], ["O", 0.7177, 0.2467, 0.8588], ["O", 0.4325, 0.1389, 0.8499], ["O", 0.6421, 0.0511, 0.7653], ["O", 0.0033, 0.8333, 0.6865], ["O", 0.8265, 0.67, 0.6397], ["O", 0.7165, 0.386, 0.792], ["Sn", 0.0199, 0.6504, 0.6716], ["O", 0.783, 0.8577, 0.7519], ["Sn", 0.4584, 0.9919, 0.7357], ["O", 0.8857, 0.5778, 0.8541], ["O", 0.3462, 0.9936, 0.9047], ["O", 0.6687, 0.6785, 0.6886], ["Sn", 0.536, 0.3578, 0.9386], ["Sn", 0.6514, 0.5033, 0.6667], ["O", 0.0043, 0.4911, 0.7717], ["Sn", 0.1819, 0.0096, 0.6699], ["O", 0.698, 0.5724, 0.7496], ["O", 0.2697, 0.5541, 0.7568], ["O", 0.8391, 0.1721, 0.9634], ["O", 0.0744, 0.942, 0.7667], ["O", 0.9993, 0.5131, 0.64], ["O", 0.2493, 0.0882, 0.808], ["Sn", 0.0007, 0.6535, 0.9367], ["O", 0.6745, 0.835, 0.6388], ["La", 0.1356, 0.5718, 0.869], ["La", 0.7277, 0.3839, 0.735], ["O", 0.7721, 0.8003, 0.8711], ["O", 0.1638, 0.3248, 0.6398], ["O", 0.4726, 0.8257, 0.7226], ["O", 0.5525, 0.7367, 0.7886], ["O", 0.3564, 0.3242, 0.9141], ["O", 0.1709, 0.6925, 0.9109], ["O", 0.1744, 0.1622, 0.6928], ["Sn", 0.8318, 0.8448, 0.6666], ["O", 0.3406, 0.1528, 0.641], ["O", 0.0531, 0.2462, 0.7651], ["Sn", 0.5275, 0.0909, 0.8811], ["O", 0.4849, 0.4866, 0.9641], ["O", 0.6547, 0.3326, 0.6394], ["O", 0.5353, 0.3321, 0.6925], ["Sn", 0.576, 0.6173, 0.8787], ["O", 0.608, 0.964, 0.8901], ["La", 0.5518, 0.1542, 0.8046], ["Sn", 0.3207, 0.4769, 0.9365], ["O", 0.3127, 0.6516, 0.6378], ["O", 0.4782, 0.646, 0.9136], ["O", 0.9995, 0.9958, 0.9628], ["O", 0.3565, 0.0094, 0.6927], ["Sn", 0.7299, 0.4242, 0.8807], ["O", 0.6362, 0.9651, 0.8245], ["O", 0.909, 0.145, 0.9075], ["Sn", 0.9018, 0.5065, 0.8102], ["O", 0.8504, 0.6678, 0.9627], ["O", 0.1625, 0.8278, 0.9624], ["O", 0.0683, 0.0367, 0.8717], ["O", 0.9799, 0.3842, 0.8275], ["O", 0.2653, 0.844, 0.7583], ["Sn", 0.8934, 0.7531, 0.7553], ["O", 0.6743, 0.5395, 0.9102], ["O", 0.3729, 0.9044, 0.8125], ["O", 0.2044, 0.3102, 0.8156], ["La", 0.5198, 0.6336, 0.7386], ["O", 0.8057, 0.9792, 0.6921], ["Sn", 0.5208, 0.1663, 0.6678], ["O", 0.8239, 0.5079, 0.687], ["La", 0.2996, 0.2424, 0.8552], ["O", 0.9618, 0.7088, 0.7961], ["O", 0.1598, 0.833, 0.6416], ["O", 0.9747, 0.6522, 0.7329], ["La", 0.1899, 0.0452, 0.9276], ["O", 0.0202, 0.3372, 0.6966], ["Sn", 0.9658, 0.3179, 0.9335], ["Sn", 0.1805, 0.8748, 0.7997], ["O", 0.6749, 0.3482, 0.9651], ["O", 0.5944, 0.2608, 0.908], ["La", 0.4636, 0.7714, 0.6721], ["O", 0.5063, 0.0041, 0.6408], ["O", 0.8264, 0.17, 0.6393], ["O", 0.4986, 0.0037, 0.9648], ["O", 0.3574, 0.185, 0.9639], ["La", 0.8386, 0.0943, 0.8584], ["Sn", 0.2054, 0.3534, 0.6817], ["Sn", 0.8464, 0.1707, 0.6814], ["O", 0.3695, 0.5267, 0.6963], ["La", 0.8063, 0.8981, 0.9292], ["O", 0.4949, 0.1753, 0.7524], ["Sn", 0.156, 0.6428, 0.74], ["Sn", 0.0982, 0.1205, 0.7881], ["O", 0.228, 0.6129, 0.8168], ["O", 0.0042, 0.9934, 0.6404], ["O", 0.5626, 0.4465, 0.8576], ["O", 0.431, 0.6494, 0.8557], ["O", 0.1553, 0.3307, 0.9629], ["O", 0.183, 0.6662, 0.6961]]}, "definitions": "The barrier for holes is the channel's valence edge less the insulator's, and that for electrons is the insulator's conduction edge less the channel's. By our own rule, the glass's valence edge passes over one filled level for every 20 anions, which in oxides usually puts it 0.2 to 0.7 eV under the highest, and with nitrogen can put it further. Its conduction edge passes over up to as many empty levels that are spread over fewer than ten atoms.", "run_times": ["r²SCAN and HSE06 on the channel's crystal (8 atoms): 8 s on 16 vCPUs (Intel Xeon).", "melt, quench and vibrations of the glass with PET-MAD, 6 runs (114 atoms): 973 to 2,774 s each on 4 vCPUs (AMD EPYC, Intel Xeon).", "r²SCAN relaxation of the glass in the DFT code, 6 runs (114 atoms): 178 to 932 s each on 16 vCPUs (AMD EPYC, Intel Xeon).", "levels of the glass in the DFT code, once with HSE06 and twice with dielectric-dependent PBE0, 6 runs (114 atoms): 423 to 770 s each on 16 vCPUs (AMD EPYC, Intel Xeon).", "melt and quench of the insulator on the channel with PET-MAD, 10 runs (277 atoms): 722 to 1,480 s each on 16 vCPUs (AMD EPYC, Intel Xeon).", "r²SCAN relaxation of the stack in the DFT code, 10 runs (373 atoms): 192 to 1,223 s each on 16 vCPUs (AMD EPYC, Intel Xeon)."]}